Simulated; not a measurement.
{"formula": "La2Co2O7", "space_group": "I-4", "property": "altermagnetism and spin splitting", "method": {"name": "r²SCAN+U (U = 2.3 eV on Co)", "program": "dft", "known_error": "Its classing of a given order agreed with a second analysis for all 137 antiferromagnets in our tests, so it is as sure as the calculated order and structure."}, "notes": ["These values belong to the calculated collinear order, which may well not be the real one, and another order would have others.", "In the calculated order, spins are opposed in all of the Co–Co pairs at 3.60 Å and in none at 3.62 Å. The real crystal's pattern can be another.", "The remaining notes are on the crystal's structure and ground state.", "In our tests on oxides, the gap in r²SCAN with a U missed measured ones by 0.5 eV on average, and was about as often too wide as too narrow.", "r²SCAN+U can choose the wrong magnetic order, or give one to a crystal that really has none.", "With a U, an order of the d orbitals can distort a crystal far more than it really does."], "structure": {"cell": {"a": 7.33, "c": 10.46}, "sites": [["La", "8g", 0.0158, 0.2491, 0.1258], ["Co", "8g", 0.0017, 0.2529, 0.6289], ["O", "2a", 0, 0, 0], ["O", "2c", 0, 0.5, 0.25], ["O", "4e", 0, 0, 0.2951], ["O", "4f", 0, 0.5, 0.5504], ["O", "8g", 0.1835, 0.2081, 0.5191], ["O", "8g", 0.1946, 0.7032, 0.7285]], "relaxed_in": "r²SCAN+U (U = 2.3 eV on Co)", "starting_structure": "a guess, made by putting other elements into a known structure and scaling its cell"}, "values": {"is_altermagnet": false, "largest_spin_moment_within_a_sphere_μB": 2.37, "best_other_order_less_best_altermagnet_meV_per_magnetic_atom": -5.5}, "ground_state": {"method": "r²SCAN+U", "program": "dft", "energy_above_hull_meV_per_atom": 188, "magnetic_order": "antiferromagnetic"}, "notes_on_the_results": {"notes": ["It isn't an altermagnet, since a translation takes one spin's atoms to the other's, which makes the two spins' bands the same at every k-point. Of the orders that were searched, the best altermagnet lies 5.5 meV per Co higher. That compares the best order of each sort on the structure and k-points of the search's rougher runs, and so leaves out what each gains by relaxing. The two oppose about the same shares of the near pairs of spins, so a list of orders by those shares may show them as one.", "The remaining notes are on the crystal's structure and ground state.", "The crystal's relaxation began in space group Fd-3m with 22 atoms in the primitive cell, and didn't keep that symmetry.", "Against the structure on which the magnetic orders were first compared, the lowest one's relaxation shifts atoms by up to 0.12 Å."]}}